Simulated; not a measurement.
{"material": "Zr₃Si₂ on diamond(001)", "family": "contacts to diamond", "design": {"semiconductor": "diamond", "face": "(001)", "contact": "Zr3Si2", "termination": null}, "name": "Zr₃Si₂ on diamond(001)", "semiconductor": "diamond", "semiconductor_face": "(001)", "contact": "Zr3Si2", "contact_structure": "U₃Si₂ type", "contact_space_group": "P4/mbm", "spin": "none, so any magnetic order is left out", "terminating_element": null, "segregated_element": null, "method": "Periodic cells of alternating semiconductor and contact, each with two interfaces and its own orientation of the contact, which takes the strain. The learned potential PET-MAD chose each cell's endings and arrangement. Our DFT code then relaxed all but the semiconductor's middle in r²SCAN (PAW, 480 eV). A barrier joins r²SCAN's Fermi level to the bulk's HSE06 band edges through the electrostatic potential in that middle, with spin–orbit coupling in the valence edge. It and the interface energy are means of the cell's two interfaces. The interface energy is against the bulk semiconductor and the strained contact, whose strain energy is the learned potential's, at the chemical potentials given, which are in the middle of any range that is left free, and against the pure element for any added atoms. That with no reservoir has each cell at the potentials that favour it least, of those that the two crystals allow. A relaxation has settled once its forces are under 0.12 eV/Å and the next step promises under 0.03 eV, or once they are under 0.35 eV/Å and two steps have gained under 0.03 eV.", "check_against_measurements": {"summary": "This method failed its comparison with measurements on such contacts. Against published hole barriers of 38 contacts on bare or terminated diamond, it was 0.62 eV off (root mean square), and 0.31 eV too high on average. The difference between two contacts or terminations was 0.66 eV off, which ties with the 0.67 eV of predicting none. Compounds and interface energies are unchecked. That comparison came before terminated faces were made to keep their order, and a rerun of most of those cases was no better. The calculated gap is 5.30 eV, against a measured 5.47 (as quoted by Baumann and Nemanich, Journal of Applied Physics 83, 2072, 1998). So these values are this method's, and aren't known to be a real contact's.", "properties": {}}, "notes": ["with one cell, the barrier is that of the arrangement found, and another search could give a different one", "every interface is clean and at 0 K; the search lets the outer 3 to 4 Å of each crystal mix, which for a reactive metal can take up most or all of the contact, as that may be only 11 Å thick", "the search is short and can miss the lowest arrangement, and the barriers have no image lowering or band bending", "the k-mesh is shifted to leave out the zone's centre, so states at a band's very edge aren't sampled; a negative barrier means that the Fermi level lies in the band, and its size is rough", "VASP supplied the band edges' small steps from the k-mesh to the true extrema, and the spin–orbit shift"], "electron_barrier_eV": 3.71, "hole_barrier_eV": 1.59, "hse06_band_gap_eV": 5.3, "interface_energy_J_per_m2": 3.32, "interface_energy_with_no_reservoir_J_per_m2": 3.81, "values_are": "means over the cells", "cells_without_a_result": 0, "barrier_standard_error_eV": 0.14, "barrier_standard_error_is": "from the 0.14 eV by which such a contact's cells usually scatter", "chemical_potentials_against_the_elements_eV": {"C": 0.0, "Zr": -0.78, "Si": -1.17}, "cells": [{"contact_face": "(001)", "contact_strains_percent": [0.2, 0.2], "area_angstrom2": 50.7, "formula": "C184Si12Zr22", "electron_barrier_eV": 3.71, "hole_barrier_eV": 1.59, "interface_energy_J_per_m2": 3.32, "k_mesh": [4, 4, 1], "largest_force_eV_per_angstrom": 0.286, "relaxation_settled": true, "thickest_mixed_layer_angstrom": 0.0, "contact_atoms": 34, "contact_atoms_over_3.6_angstrom_from_the_semiconductors": 26, "structure_from_the_learned_potential": {"lattice_angstrom": [[5.035, 5.035, 0.0], [-5.035, 5.035, 0.0], [-1.265, 1.265, 34.152]], "species": ["Zr", "Zr", "Si", "Si", "Si", "Si", "Zr", "Zr", "Zr", "Zr", "C", "C", "C", "C", "C", "C", "C", "C", "C", "C", "C", "C", "C", "C", "C", "C", "C", "C", "C", "C", "C", "C", "C", "C", "C", "C", "C", "C", "C", "C", "C", "C", "C", "C", "C", "C", "C", "C", "C", "C", "C", "C", "C", "C", "C", "C", "C", "C", "C", "C", "C", "C", "C", "C", "C", "C", "C", "C", "C", "C", "C", "C", "C", "C", "C", "C", "C", "C", "C", "C", "C", "C", "C", "C", "C", "C", "C", "C", "C", "C", "C", "C", "C", "C", "C", "C", "C", "C", "C", "C", "C", "C", "C", "C", "C", "C", "C", "C", "C", "C", "C", "C", "C", "C", "C", "C", "C", "C", "C", "C", "C", "C", "C", "C", "C", "C", "C", "C", "C", "C", "C", "C", "C", "C", "C", "C", "C", "C", "C", "C", "C", "C", "C", "C", "C", "C", "C", "C", "C", "C", "C", "C", "C", "C", "C", "C", "C", "C", "C", "C", "C", "C", "C", "C", "C", "C", "C", "C", "C", "C", "C", "C", "C", "C", "C", "C", "C", "C", "C", "C", "C", "C", "C", "C", "C", "C", "C", "C", "C", "C", "C", "C", "C", "C", "Zr", "Zr", "Zr", "Zr", "Si", "Si", "Si", "Si", "Zr", "Zr", "Zr", "Zr", "Zr", "Zr", "Si", "Si", "Si", "Si", "Zr", "Zr", "Zr", "Zr", "Zr", "Zr"], "cartesian_positions_angstrom": [[-3.779, 5.031, -13.476], [1.257, 5.033, -13.474], [-2.478, 7.549, -13.332], [-0.043, 7.548, -13.332], [-1.26, 1.332, -13.325], [-1.261, 3.696, -13.324], [3.779, 4.398, -11.518], [-1.264, 5.666, -11.516], [0.694, 2.507, -11.36], [1.815, 7.549, -11.354], [-0.012, 4.203, -9.752], [2.527, 5.864, -9.75], [-2.507, 4.2, -9.749], [-0.011, 0.828, -9.747], [0.022, 5.87, -9.716], [0.021, 9.233, -9.71], [2.499, 4.202, -9.709], [-2.539, 5.87, -9.709], [1.256, 3.861, -8.925], [1.262, 6.193, -8.92], [-3.779, 6.201, -8.919], [3.774, 6.2, -8.917], [-3.772, 3.868, -8.914], [-1.259, 3.868, -8.913], [-1.256, 6.218, -8.906], [3.777, 3.851, -8.902], [-1.267, 2.514, -8.095], [1.254, 7.544, -8.094], [1.25, 2.515, -8.089], [-1.262, 7.552, -8.086], [3.777, 5.04, -7.916], [-1.251, 5.034, -7.915], [1.263, 5.025, -7.914], [-3.776, 5.038, -7.908], [2.508, 7.553, -7.173], [-0.006, 2.512, -7.17], [2.508, 2.511, -7.169], [-0.001, 7.553, -7.165], [-2.514, 5.033, -7.072], [2.52, 5.031, -7.067], [0.008, 5.034, -7.065], [5.033, 5.034, -7.065], [2.514, 3.756, -6.231], [2.515, 6.307, -6.231], [-2.518, 6.302, -6.227], [-2.518, 3.762, -6.227], [-0.001, 3.761, -6.226], [0.003, 6.306, -6.224], [-0.001, 8.799, -6.224], [-0.005, 1.268, -6.221], [-1.26, 3.759, -5.34], [1.26, 3.76, -5.339], [-1.264, 8.797, -5.339], [-1.258, 6.306, -5.337], [1.258, 1.273, -5.337], [1.26, 8.799, -5.337], [-1.266, 1.27, -5.336], [1.259, 6.305, -5.335], [-1.26, 5.03, -4.456], [-3.775, 5.036, -4.454], [1.256, 5.03, -4.453], [3.777, 5.035, -4.453], [1.259, 7.553, -4.445], [-1.26, 7.551, -4.444], [-1.258, 2.516, -4.443], [1.258, 2.519, -4.442], [0.0, 0.0, -3.561], [0.0, 2.518, -3.561], [-2.518, 2.518, -3.561], [-2.518, 5.036, -3.561], [2.518, 2.518, -3.561], [2.518, 5.036, -3.561], [0.0, 5.036, -3.561], [0.0, 7.553, -3.561], [0.0, 1.259, -2.67], [0.0, 3.777, -2.67], [-2.518, 3.777, -2.67], [-2.518, 6.294, -2.67], [2.518, 3.777, -2.67], [2.518, 6.294, -2.67], [0.0, 6.294, -2.67], [0.0, 8.812, -2.67], [-3.777, 3.777, -1.78], [1.259, 1.259, -1.78], [-1.259, 1.259, -1.78], [-1.259, 3.777, -1.78], [-1.259, 6.294, -1.78], [3.777, 3.777, -1.78], [1.259, 3.777, -1.78], [1.259, 6.294, -1.78], [-3.777, 5.036, -0.89], [1.259, 2.518, -0.89], [-1.259, 2.518, -0.89], [-1.259, 5.036, -0.89], [-1.259, 7.553, -0.89], [3.777, 5.036, -0.89], [1.259, 5.036, -0.89], [1.259, 7.553, -0.89], [-2.518, 2.518, 0.0], [-2.518, 5.036, 0.0], [0.0, 0.0, 0.0], [0.0, 2.518, 0.0], [0.0, 5.036, 0.0], [0.0, 7.553, 0.0], [2.518, 2.518, 0.0], [2.518, 5.036, 0.0], [-2.518, 3.777, 0.89], [-2.518, 6.294, 0.89], [0.0, 1.259, 0.89], [0.0, 3.777, 0.89], [0.0, 6.294, 0.89], [0.0, 8.812, 0.89], [2.518, 3.777, 0.89], [2.518, 6.294, 0.89], [-1.259, 1.259, 1.78], [-1.259, 3.777, 1.78], [-3.777, 3.777, 1.78], [1.259, 1.259, 1.78], [1.259, 3.777, 1.78], [1.259, 6.294, 1.78], [-1.259, 6.294, 1.78], [3.777, 3.777, 1.78], [-1.259, 2.518, 2.67], [-1.259, 5.036, 2.67], [-3.777, 5.036, 2.67], [1.259, 2.518, 2.67], [1.259, 5.036, 2.67], [1.259, 7.553, 2.67], [-1.259, 7.553, 2.67], [3.777, 5.036, 2.67], [0.0, 0.0, 3.561], [0.0, 2.518, 3.561], [-2.518, 2.518, 3.561], [-2.518, 5.036, 3.561], [2.518, 2.518, 3.561], [2.518, 5.036, 3.561], [0.0, 5.036, 3.561], [0.0, 7.553, 3.561], [2.519, 3.776, 4.44], [-2.525, 3.777, 4.441], [-2.522, 6.295, 4.442], [2.515, 6.292, 4.443], [-0.004, 8.813, 4.451], [0.002, 6.295, 4.452], [-0.005, 1.259, 4.454], [0.005, 3.775, 4.456], [-1.273, 6.296, 5.333], [-1.277, 3.775, 5.335], [3.76, 3.778, 5.336], [3.758, 6.295, 5.338], [-3.766, 6.298, 5.339], [1.272, 6.288, 5.339], [-3.768, 3.779, 5.34], [1.279, 3.771, 5.34], [-1.275, 7.553, 6.223], [-1.277, 5.038, 6.224], [1.272, 7.551, 6.226], [-3.761, 5.039, 6.228], [3.758, 5.034, 6.23], [1.273, 5.03, 6.232], [-1.279, 2.516, 6.232], [1.274, 2.516, 6.232], [-0.0, 2.519, 7.066], [5.033, 5.034, 7.068], [-0.002, 7.554, 7.07], [-0.006, 5.033, 7.071], [-2.514, 7.554, 7.174], [-2.518, 5.04, 7.175], [2.516, 5.038, 7.175], [2.512, 7.551, 7.177], [-0.004, 1.26, 7.908], [0.003, 6.295, 7.915], [-0.008, 8.813, 7.92], [-0.001, 3.774, 7.92], [-2.52, 3.779, 8.093], [2.518, 6.294, 8.094], [-2.519, 6.3, 8.095], [2.51, 3.777, 8.098], [-1.187, 3.781, 8.906], [1.176, 8.814, 8.907], [1.161, 1.267, 8.92], [-1.165, 6.298, 8.92], [-1.172, 8.81, 8.92], [-1.169, 1.253, 8.922], [1.158, 3.776, 8.924], [1.168, 6.292, 8.925], [-0.846, 2.499, 9.709], [-0.837, 5.056, 9.709], [-4.208, 5.06, 9.71], [0.837, 7.534, 9.712], [-0.832, 7.562, 9.752], [4.197, 5.023, 9.754], [0.821, 2.528, 9.755], [0.828, 5.03, 9.758], [-2.521, 6.86, 11.358], [2.514, 5.736, 11.359], [0.63, 8.813, 11.516], [-0.645, 3.779, 11.516], [3.694, 3.778, 13.322], [1.329, 3.779, 13.324], [-2.524, 2.562, 13.334], [-2.525, 4.997, 13.334], [-0.007, 6.298, 13.474], [-0.007, 1.26, 13.476], [0.764, 8.814, 15.211], [-0.775, 3.779, 15.211], [-2.524, 7.066, 15.213], [2.514, 5.527, 15.213], [-2.524, 5.008, 17.075], [3.742, 3.778, 17.075], [1.283, 3.779, 17.076], [-2.524, 2.549, 17.076], [-0.006, 1.261, 17.078], [-0.006, 6.297, 17.078], [0.764, 8.814, 18.939], [-0.775, 3.779, 18.939], [-2.524, 7.066, 18.94], [2.514, 5.527, 18.94]]}, "structure_relaxed_in_r2scan": {"lattice_angstrom": [[5.035, 5.035, 0.0], [-5.035, 5.035, 0.0], [-1.258, 1.264, 33.852]], "species": ["Zr", "Zr", "Si", "Si", "Si", "Si", "Zr", "Zr", "Zr", "Zr", "C", "C", "C", "C", "C", "C", "C", "C", "C", "C", "C", "C", "C", "C", "C", "C", "C", "C", "C", "C", "C", "C", "C", "C", "C", "C", "C", "C", "C", "C", "C", "C", "C", "C", "C", "C", "C", "C", "C", "C", "C", "C", "C", "C", "C", "C", "C", "C", "C", "C", "C", "C", "C", "C", "C", "C", "C", "C", "C", "C", "C", "C", "C", "C", "C", "C", "C", "C", "C", "C", "C", "C", "C", "C", "C", "C", "C", "C", "C", "C", "C", "C", "C", "C", "C", "C", "C", "C", "C", "C", "C", "C", "C", "C", "C", "C", "C", "C", "C", "C", "C", "C", "C", "C", "C", "C", "C", "C", "C", "C", "C", "C", "C", "C", "C", "C", "C", "C", "C", "C", "C", "C", "C", "C", "C", "C", "C", "C", "C", "C", "C", "C", "C", "C", "C", "C", "C", "C", "C", "C", "C", "C", "C", "C", "C", "C", "C", "C", "C", "C", "C", "C", "C", "C", "C", "C", "C", "C", "C", "C", "C", "C", "C", "C", "C", "C", "C", "C", "C", "C", "C", "C", "C", "C", "C", "C", "C", "C", "C", "C", "C", "C", "C", "C", "Zr", "Zr", "Zr", "Zr", "Si", "Si", "Si", "Si", "Zr", "Zr", "Zr", "Zr", "Zr", "Zr", "Si", "Si", "Si", "Si", "Zr", "Zr", "Zr", "Zr", "Zr", "Zr"], "cartesian_positions_angstrom": [[-3.781, 5.03, -13.406], [1.254, 5.03, -13.404], [-2.49, 7.548, -13.243], [-0.038, 7.548, -13.244], [-1.264, 1.331, -13.24], [-1.264, 3.694, -13.24], [3.773, 4.379, -11.485], [-1.264, 5.682, -11.485], [0.649, 2.51, -11.32], [1.859, 7.55, -11.322], [-0.008, 4.192, -9.758], [2.519, 5.872, -9.758], [-2.512, 4.188, -9.755], [-0.011, 0.835, -9.75], [0.034, 5.869, -9.727], [0.03, 9.226, -9.723], [2.479, 4.195, -9.724], [-2.555, 5.867, -9.722], [1.248, 3.865, -8.911], [1.264, 6.203, -8.914], [-3.786, 6.195, -8.906], [3.768, 6.204, -8.919], [-3.771, 3.862, -8.912], [-1.258, 3.861, -8.922], [-1.259, 6.214, -8.919], [3.771, 3.848, -8.915], [-1.261, 2.515, -8.102], [1.259, 7.549, -8.091], [1.253, 2.515, -8.095], [-1.259, 7.547, -8.104], [3.773, 5.036, -7.927], [-1.254, 5.028, -7.929], [1.259, 5.036, -7.914], [-3.778, 5.026, -7.904], [2.518, 7.547, -7.174], [-0.003, 2.519, -7.172], [2.515, 2.518, -7.18], [-0.002, 7.551, -7.176], [-2.512, 5.032, -7.068], [2.516, 5.029, -7.066], [0.003, 5.038, -7.065], [5.03, 5.032, -7.063], [2.515, 3.755, -6.23], [2.514, 6.304, -6.226], [-2.518, 6.309, -6.234], [-2.521, 3.756, -6.228], [-0.0, 3.763, -6.225], [-0.001, 6.311, -6.226], [-0.005, 8.792, -6.229], [-0.001, 1.274, -6.224], [-1.262, 3.756, -5.342], [1.26, 3.763, -5.338], [-1.263, 8.792, -5.341], [-1.262, 6.31, -5.342], [1.263, 1.272, -5.338], [1.254, 8.79, -5.341], [-1.262, 1.272, -5.34], [1.256, 6.307, -5.337], [-1.258, 5.032, -4.46], [-3.776, 5.029, -4.458], [1.258, 5.034, -4.454], [3.777, 5.032, -4.457], [1.258, 7.55, -4.441], [-1.259, 7.551, -4.442], [-1.259, 2.515, -4.443], [1.258, 2.518, -4.443], [0.0, 0.0, -3.561], [0.0, 2.518, -3.561], [-2.518, 2.518, -3.561], [-2.518, 5.036, -3.561], [2.518, 2.518, -3.561], [2.518, 5.036, -3.561], [0.0, 5.036, -3.561], [0.0, 7.553, -3.561], [0.0, 1.259, -2.67], [0.0, 3.777, -2.67], [-2.518, 3.777, -2.67], [-2.518, 6.294, -2.67], [2.518, 3.777, -2.67], [2.518, 6.294, -2.67], [0.0, 6.294, -2.67], [0.0, 8.812, -2.67], [-3.777, 3.777, -1.78], [1.259, 1.259, -1.78], [-1.259, 1.259, -1.78], [-1.259, 3.777, -1.78], [-1.259, 6.294, -1.78], [3.777, 3.777, -1.78], [1.259, 3.777, -1.78], [1.259, 6.294, -1.78], [-3.777, 5.036, -0.89], [1.259, 2.518, -0.89], [-1.259, 2.518, -0.89], [-1.259, 5.036, -0.89], [-1.259, 7.553, -0.89], [3.777, 5.036, -0.89], [1.259, 5.036, -0.89], [1.259, 7.553, -0.89], [-2.518, 2.518, 0.0], [-2.518, 5.036, 0.0], [0.0, 0.0, 0.0], [0.0, 2.518, 0.0], [0.0, 5.036, 0.0], [0.0, 7.553, 0.0], [2.518, 2.518, 0.0], [2.518, 5.036, 0.0], [-2.518, 3.777, 0.89], [-2.518, 6.294, 0.89], [0.0, 1.259, 0.89], [0.0, 3.777, 0.89], [0.0, 6.294, 0.89], [0.0, 8.812, 0.89], [2.518, 3.777, 0.89], [2.518, 6.294, 0.89], [-1.259, 1.259, 1.78], [-1.259, 3.777, 1.78], [-3.777, 3.777, 1.78], [1.259, 1.259, 1.78], [1.259, 3.777, 1.78], [1.259, 6.294, 1.78], [-1.259, 6.294, 1.78], [3.777, 3.777, 1.78], [-1.259, 2.518, 2.67], [-1.259, 5.036, 2.67], [-3.777, 5.036, 2.67], [1.259, 2.518, 2.67], [1.259, 5.036, 2.67], [1.259, 7.553, 2.67], [-1.259, 7.553, 2.67], [3.777, 5.036, 2.67], [0.0, 0.0, 3.561], [0.0, 2.518, 3.561], [-2.518, 2.518, 3.561], [-2.518, 5.036, 3.561], [2.518, 2.518, 3.561], [2.518, 5.036, 3.561], [0.0, 5.036, 3.561], [0.0, 7.553, 3.561], [2.52, 3.777, 4.444], [-2.521, 3.776, 4.441], [-2.526, 6.294, 4.442], [2.512, 6.295, 4.443], [0.004, 8.812, 4.452], [-0.006, 6.294, 4.452], [-0.005, 1.259, 4.454], [-0.002, 3.776, 4.46], [-1.28, 6.299, 5.334], [-1.28, 3.777, 5.341], [3.768, 3.777, 5.335], [3.757, 6.292, 5.337], [-3.768, 6.292, 5.339], [1.266, 6.296, 5.337], [-3.761, 3.776, 5.34], [1.276, 3.778, 5.34], [-1.271, 7.556, 6.225], [-1.275, 5.041, 6.223], [1.275, 7.553, 6.228], [-3.764, 5.034, 6.228], [3.759, 5.032, 6.226], [1.267, 5.037, 6.228], [-1.277, 2.515, 6.226], [1.268, 2.517, 6.227], [-0.006, 2.522, 7.067], [5.034, 5.034, 7.065], [0.003, 7.553, 7.065], [-0.008, 5.032, 7.067], [-2.517, 7.552, 7.17], [-2.518, 5.035, 7.169], [2.514, 5.035, 7.173], [2.516, 7.556, 7.174], [-0.004, 1.26, 7.903], [-0.006, 6.294, 7.905], [-0.012, 8.811, 7.922], [-0.003, 3.777, 7.927], [-2.521, 3.78, 8.101], [2.513, 6.295, 8.092], [-2.522, 6.293, 8.089], [2.508, 3.774, 8.102], [-1.189, 3.779, 8.914], [1.176, 8.813, 8.909], [1.162, 1.264, 8.904], [-1.173, 6.299, 8.905], [-1.178, 8.814, 8.915], [-1.17, 1.25, 8.906], [1.162, 3.776, 8.92], [1.161, 6.287, 8.905], [-0.842, 2.484, 9.718], [-0.841, 5.07, 9.721], [-4.202, 5.07, 9.719], [0.835, 7.519, 9.718], [-0.844, 7.559, 9.747], [4.192, 5.029, 9.751], [0.835, 2.52, 9.751], [0.836, 5.031, 9.752], [-2.52, 6.9, 11.317], [2.513, 5.69, 11.317], [0.647, 8.811, 11.48], [-0.656, 3.776, 11.481], [3.696, 3.777, 13.236], [1.332, 3.776, 13.236], [-2.522, 2.551, 13.24], [-2.522, 5.003, 13.239], [-0.004, 6.294, 13.4], [-0.004, 1.259, 13.4], [0.768, 8.812, 15.085], [-0.775, 3.776, 15.085], [-2.522, 7.064, 15.104], [2.514, 5.525, 15.104], [-2.522, 5.005, 16.926], [3.743, 3.777, 16.919], [1.285, 3.777, 16.92], [-2.521, 2.548, 16.926], [-0.004, 1.259, 16.923], [-0.004, 6.295, 16.923], [0.766, 8.812, 18.742], [-0.774, 3.777, 18.743], [-2.521, 7.066, 18.762], [2.514, 5.523, 18.762]]}}], "notes_on_the_results": {"notes": ["the search could add or remove atoms at the chemical potentials given, as if from a reservoir, and the interface energy includes what that gained; had the two crystals been their only source, with pure elements left over, the same cells would give 3.81 J/m², or less if those elements reacted in turn"]}, "run_times": ["structure search with the learned potential PET-MAD, 3 runs (204 to 218 atoms): 1,121 to 1,144 s each on 16 vCPUs (AMD EPYC).", "r²SCAN relaxation in our DFT code (218 atoms): 689 s on 16 vCPUs (Intel Xeon).", "r²SCAN single point in our DFT code (218 atoms): 696 s on 16 vCPUs (Intel Xeon)."]}